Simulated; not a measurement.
{"formula": "KCu3S2", "space_group": "C2/m", "property": "the gap and the moments in a hybrid functional", "method": {"name": "a hybrid functional, starting from the crystal as relaxed in r²SCAN", "program": "dft", "settings": {"hybrid": "r2SCAN0"}, "run_in": "r²SCAN0", "as_run": ["The DFT code calculated the crystal as relaxed in r²SCAN, with no atom moved, in r²SCAN0, which has 25% exact exchange at every range, with the rest of exchange and correlation from r²SCAN."], "in_general": "Bands and any moments are made self-consistent in the hybrid from the ground state's magnetic order, with atoms held and without spin–orbit coupling. The less a crystal screens, the more exact exchange it needs. In our tests against 125 nonmagnetic solids' measured gaps, HSE06 was mostly nearer where PBE0 gave under 5 eV, which averaged 0.5 too wide. PBE0 was nearer above. Beyond 6.5 eV both fell short. The DFT code gives the levels and the moments, and our own scripts find the band edges among them."}, "notes": ["The DFT code calculated the crystal as relaxed in r²SCAN, with no atom moved, in r²SCAN0, which has 25% exact exchange at every range, with the rest of exchange and correlation from r²SCAN."], "values": {"band_gap_by_r²SCAN0_in_eV": 2.45}, "structure": {"cell": {"a": 14.52, "b": 3.869, "c": 8.246, "beta": 113.04}, "sites": [["K", "4i", 0.1338, 0, 0.0434], ["Cu", "4i", 0.0649, 0, 0.4115], ["Cu", "4i", 0.31, 0, 0.5799], ["Cu", "4i", 0.4061, 0, 0.3614], ["S", "4i", 0.1935, 0, 0.691], ["S", "4i", 0.4774, 0, 0.7589]], "relaxed_in": "r²SCAN", "starting_structure": "a measured one from the Crystallography Open Database"}, "notes_on_the_results": {"notes": ["Band gap (r²SCAN0): 2.45 eV, indirect, from the zone-boundary point k = (1, 0, −0.5) to Γ. The least direct gap is 2.54 eV, at Γ. r²SCAN's own gap is 0.77 eV, and its least direct gap is 0.85 eV. Here k is in the reciprocal axes of the conventional cell."]}, "run_times": {"this_calculation": ["r²SCAN0 single point (12 atoms, 80 k-points): 39 s on 16 vCPUs (AMD EPYC).", "r²SCAN0 single point with band energies (12 atoms, 80 k-points, bands at 3 k-points): 49 s on 16 vCPUs (AMD EPYC).", "Together these used 23 vCPU-minutes."]}}